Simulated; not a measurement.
{"formula": "Ni2NbSn", "space_group": "Fm-3m", "property": "sound speeds, the Debye temperature, and rough estimates of the thermal conductivity", "method": {"name": "Christoffel's equation for sound, starting from the crystal as relaxed in vdW-DF2", "program": "VASP 6.6.1", "run_in": "vdW-DF2", "by_quantity": ["Debye temperature, longitudinal speed of sound, transverse speed of sound: vdW-DF2, from the elastic constants"], "in_general": "The elastic constants, from strained cells in the ground state's own method, give the speeds and the Debye temperature. Cahill's model gives the conductivity of a glass, and Slack's formula a rough one for the crystal, with no scattering calculated and the anharmonicity guessed from Poisson's ratio. In our test on 51 measured crystals, with r²SCAN's elastic constants, Slack's was typically off by a factor of 2.6, either way. The ground state's own program gives the stresses. Our own scripts fit the elastic constants to them, and apply the published formulas."}, "values": {"longitudinal_sound_speed_of_a_polycrystal_in_km/s": 4.5, "shear_sound_speed_of_a_polycrystal_in_km/s": 1.74, "Debye_mean_of_the_sound_speeds_in_km/s": 1.87, "highest_sound_speed_in_any_direction_in_km/s": 4.99, "lowest_sound_speed_in_any_direction_in_km/s": 0.93, "acoustic_impedance_of_a_polycrystal_in_MRayl": 38.3, "Debye_temperature_from_the_elastic_constants_in_K": 221, "least_lattice_thermal_conductivity_at_300_K_by_Cahill's_model_in_W/(m_K)": 0.65, "lattice_thermal_conductivity_at_300_K_by_Slack's_formula_in_W/(m_K)": null}, "structure": {"cell": {"a": 6.355}, "sites": [["Ni", "8c", 0.25, 0.25, 0.25], ["Nb", "4a", 0, 0, 0], ["Sn", "4b", 0.5, 0.5, 0.5]], "relaxed_in": "vdW-DF2", "starting_structure": "a measured one from the Crystallography Open Database"}, "notes_on_the_results": {"notes": ["Sound, from the elastic constants by VASP's vdW-DF2: in a polycrystal 4.50 km/s lengthwise and 1.74 in shear, from a bulk modulus of 138 GPa, a shear modulus of 25.9 GPa and a density of 8.52 g/cm³. Its acoustic impedance is 38.3 MRayl.", "The three waves' speeds in km/s are 4.16, 2.56 and 2.56 along a. Over all directions they range from 0.93 to 4.99.", "Debye temperature: 221 K, from a mean speed of 1.87 km/s, which is over the single crystal's directions and weights the slowest waves most.", "Cahill's model gives 0.65 W/(m K) at 300 K for the conductivity that its lattice would have as a glass, which is roughly the least that it could have.", "In vdW-DF2 it is a metal, whose electrons carry and scatter heat, so Slack's estimate is left out."]}, "run_times": {"this_calculation": ["The learned potential PET-OMat, finite-difference Hessian to precondition DFT's relaxation, 2 runs (4 atoms): 11 s each on 4 vCPUs (Intel Xeon).", "VASP, vdW-DF2 relaxation in a fixed cell for the elastic constants, 2 runs (4 atoms, 17×17×17 k-mesh, 3 steps): 14 to 15 min each on 16 vCPUs.", "Together these used 7.7 vCPU-hours."]}}